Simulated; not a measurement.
{"formula": "Cu2ZnSiSe3S", "space_group": "Cm", "property": "surface energy and band edges", "of": {"face": "(0 0 1)", "terminations": ["half a plane of Cu, with 2 Se at 1.44 Å beneath it as cut", "half a plane of Cu, with SeS at 1.30 Å beneath it as cut"]}, "method": {"name": "r²SCAN on a slab, with HSE06 for the band edges that are marked so", "program": "dft", "known_error": "In our tests on ten faces, ionisation energies were on average 0.4 eV off in HSE06 and 0.8 in r²SCAN, and up to 1.1 and 1.7 too low (MgO), and seven faces' affinities 0.3 and 0.4 eV off on average, and up to 0.9 and 1.2; the surface energy is untested."}, "notes": ["The cut leaves half of one plane on each side, and a face that ends in a whole plane can have very different values.", "The cut breaks 10.1 Cu–Se (2.40 to 2.41 Å) and 3.4 Cu–S (2.26 Å) bonds per nm², for the two new faces together.", "The slab's two sides differ, so its energy and stress are their means, and any pair of numbers is in the order of the terminations.", "The slab is bare and stoichiometric. A learned potential (PET-OMat) chose its cut and starting positions, from which r²SCAN relaxed it, with its middle held. A reconstruction may have been missed.", "The remaining notes are on the crystal's structure and ground state.", "r²SCAN puts Cu's and Ag's filled d levels too high, so such a compound's gap is typically 0.6 to 1.1 eV too narrow, and can close."], "caution": "Some of these results are doubtful; see the notes after them.", "values": {"mean_surface_energy_J_per_m2": 0.41, "ionisation_energy_eV": [4.58, 4.76], "electron_affinity_eV": [3.57, 3.75], "ionisation_energy_hse06_eV": [5.06, 5.3], "electron_affinity_hse06_eV": [3.27, 3.52], "mean_tensile_surface_stress_averaged_over_directions_N_per_m": -0.1, "outer_atoms_move_out_from_slab_middle_A": [{"Cu": -1.14}, {"Cu": -1.04}]}, "structure": {"cell": {"a": 7.674, "b": 7.729, "c": 6.656, "beta": 124.82}, "sites": [["Cu", "4b", 0, 0.235, 0], ["Zn", "2a", 0.4854, 0, 0.4802], ["Si", "2a", 0.9984, 0, 0.4817], ["Se", "2a", 0.6321, 0, 0.2303], ["Se", "4b", 0.1197, 0.2372, 0.736], ["S", "2a", 0.1079, 0, 0.2447]], "relaxed_in": "r²SCAN", "starting_structure": "a calculated one from the Open Quantum Materials Database", "slab": {"atoms": 32, "thickness_A": 21.9, "surface_cell": {"a": 5.45, "b": 5.45, "gamma": 90.4}}}, "ground_state": {"method": "r²SCAN", "program": "dft", "energy_above_hull_meV_per_atom": 10, "magnetic_order": "none"}, "notes_on_the_results": {"notes": ["Relaxing moves Cu atoms by up to 1.1 Å, so the values are of a face that has rearranged, and may no longer end as it was cut."]}, "run_times": {"this_property": ["The learned potential PET-OMat, first guess at the structure, which DFT may not use (8 atoms): 20 s on 4 vCPUs (AMD EPYC).", "The learned potential PET-OMat, screening and relaxations of candidate slabs, 3 runs (at most 128 atoms): from 39 s (1 face) to 2.8 min (14 faces) on 16 vCPUs, summing to 4.6 min.", "r²SCAN single point, 22 runs: from 18 s (32 atoms, 16 k-points, cell with vacuum) to 8.7 min (80 atoms, 54 k-points, cell with vacuum) on 16 vCPUs (AMD EPYC), summing to 48 min.", "r²SCAN single point, 10 runs: from 16 s (8 atoms, 60 k-points) to 71 s (32 atoms, 16 k-points, cell with vacuum) on 4 vCPUs, summing to 6.4 min.", "r²SCAN relaxation in a fixed cell, 10 runs (cell with vacuum): from 20 s (32 atoms, 9 k-points, 5 steps) to 5.3 min (80 atoms, 12 k-points, 7 steps) on 16 vCPUs, summing to 16 min.", "r²SCAN single point with band energies, 3 runs: from 5 s (8 atoms, 45 k-points, bands at 1 k-point) to 2.4 min (32 atoms, 16 k-points, bands at 38 k-points, cell with vacuum) on 4 vCPUs (AMD EPYC), summing to 2.8 min.", "r²SCAN single point with band energies, 4 runs (cell with vacuum): from 1.7 min (40 atoms, 12 k-points, bands at 29 k-points) to 4.4 min (80 atoms, 15 k-points, bands at 17 k-points) on 16 vCPUs (AMD EPYC), summing to 13 min.", "HSE06 single point with band energies (8 atoms, 100 k-points, bands at 4 k-points): 24 s on 16 vCPUs (AMD EPYC 9R45).", "HSE06 single point, 5 runs (cell with vacuum): from 5.5 min (24 atoms, 6 k-points) to 74 min (48 atoms, 6 k-points) on 16 vCPUs (AMD EPYC), summing to 3.3 h.", "Together these used 75 vCPU-hours.", "These runs were for 5 cuts of its faces together."]}}